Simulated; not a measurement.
{"material": "amorphous SiO₂/largely crystalline HfO₂ with an oxide layer of 50% Lu and 50% Y", "family": "dipole layers between amorphous silica and largely crystalline hafnia", "design": {"dopant": "Lu", "codopant": "Y", "share": 50}, "added_cations_1e14_per_cm2": {"Lu": 3.63, "Y": 3.63}, "method": "Learned potentials made this structure. NEP89 quenched the two films, and PET-MAD relaxed them, and then, with every mass set to 25 u, melted the middle of the stack at 5000 K, held it at 3200 K for 4.5 ps, cooled it to 1400 K in 9 ps and then to 100 K, and relaxed it. r²SCAN at 500 eV (PAW, Γ point, dipole correction) then relaxed it for up to 12 steps, towards 0.12 eV/Å. Atoms tagged 0 stayed where the potentials put them, and those tagged 2 moved as one body. The undoped stacks' and crystalline oxides' values were calculated beforehand in the DFT code, with the same PAW files. A threshold shift is the vacuum step of a blank, which is the same stack with a layer of HfO₂, less this stack's.", "check_against_measurements": "This method missed its check: for six elements, differences between mean shifts were 0.32 V off, where 0.25 was allowed and predicting no change gives 0.44. That supports a large change's direction, and not its size. The other quantities are unchecked. No measured shift was compared for Lu. Measured with Y alone, in other stacks: −0.14 V for 0.1 nm of its oxide, and −0.22 V for 0.7 nm (Zheng et al., IEEE Transactions on Electron Devices, 2022).", "limits": "There is no silicon channel, gate metal or fixed charge, and the layer was put at the interface by hand. The potentials have no explicit long-range electrostatics. PET-MAD's energies favour large dipoles more than r²SCAN's do, so it probably exaggerates differences between layers. The slab's free faces can set its gap. The melt's height is fixed by an assumed volume for each oxide, which the added thickness mostly repeats.", "note": "This is one small glass. Its step scatters from glass to glass by 0.6 to 1.2 V, depending on the layer, so only the mean of many is a prediction. A state's shares are as the DFT code divides it among the atoms, and another division would give other shares.", "zero_of_the_shifts": "The blank only adds HfO₂ to HfO₂, which should shift nothing, yet its vacuum step lies 0.26 ± 0.05 V from that of the stack with no layer, for an unknown cause. So the zero of these shifts is unsure by about that much, and those from the blank were mostly more negative than the measured ones.", "threshold_shift_of_all_cells_V": {"mean": -0.373, "standard_error": 0.077, "cells": 128, "mean_from_the_stack_with_no_layer": -0.108}, "r2SCAN": {"vacuum_step_hafnia_less_silica_eV": -0.229, "slab_gap_eV": 3.936, "highest_filled_state_shares": {"O": 0.95, "Si": 0.0, "Hf": 0.05, "Lu": 0.0, "Y": 0.0}, "lowest_empty_state_shares": {"O": 0.5, "Si": 0.07, "Hf": 0.04, "Lu": 0.18, "Y": 0.21}, "threshold_shift_V": -1.32, "largest_force_left_eV_per_angstrom": 0.048, "dopants": {"Lu": {"effective_coordination_number": 5.09, "oxygen_bond_angstrom": 2.208, "share_of_its_oxygens_on_Si": 0.41, "share_of_its_oxygens_on_Hf": 0.59}, "Y": {"effective_coordination_number": 5.28, "oxygen_bond_angstrom": 2.264, "share_of_its_oxygens_on_Si": 0.45, "share_of_its_oxygens_on_Hf": 0.73}}, "Si_O_Si_bridges": 41, "oxygens_on_one_Si": 14, "O_O_bonds": 0}, "structure_from_the_learned_potentials": {"cell_angstrom": [10.5, 10.5, 29.0], "elements": "O O Si O O O O O O O Si O O O Si Si O O Si Si O O Si Si O O Si O Si Si O Si Si Si Si Si O Si Si O Si O Si O O O O O Si O O O O O O Si O O O O O O O Si O O Si O O O O O Hf O O Hf O O O O O Hf Hf Hf O Hf O O O O Hf O O O Hf O O Hf Hf O O O O O O O Hf O O O Hf Hf Hf O O O O O O O O Hf O O O Hf Hf Hf O Hf O Hf O O Hf O O O O Hf Hf Hf O O O O O O Lu O O Y O Y Lu O O O Lu O Y Y O Lu", "tags": "01011101001011010000100101111100011100000000010100001111011111011111100021121221221111222221221111221121121221112112212122112112122221121122122111111111111111111111", "positions_angstrom": [[8.918, 8.432, 8.274], [0.907, 8.306, 12.971], [9.775, 1.052, 7.04], [8.13, 10.021, 10.071], [9.67, 7.826, 10.84], [5.812, 0.276, 10.908], [4.837, 8.443, 7.872], [8.116, 8.302, 13.852], [6.283, 1.078, 8.488], [0.777, 1.049, 6.453], [5.277, 5.43, 10.985], [5.702, 6.305, 5.443], [0.401, 9.842, 10.04], [4.808, 6.432, 9.797], [7.134, 6.383, 6.316], [0.135, 7.221, 12.044], [3.78, 4.45, 5.188], [2.109, 9.531, 5.328], [1.842, 8.138, 6.169], [5.511, 2.351, 7.842], [9.648, 6.354, 13.058], [2.535, 3.349, 7.142], [4.111, 5.93, 5.839], [7.958, 3.694, 10.285], [6.579, 3.515, 7.619], [6.288, 8.11, 17.834], [0.562, 0.979, 9.809], [3.19, 4.619, 14.923], [8.514, 6.684, 14.225], [9.424, 9.039, 9.761], [4.159, 5.885, 7.463], [8.142, 3.76, 7.341], [2.794, 3.078, 8.711], [8.335, 9.575, 14.89], [2.172, 4.892, 11.076], [10.35, 3.076, 12.02], [8.94, 2.442, 6.741], [2.239, 0.499, 6.026], [9.228, 8.556, 6.683], [8.087, 7.658, 5.914], [5.133, 6.892, 8.306], [8.111, 5.044, 6.316], [3.501, 2.99, 5.878], [4.367, 2.756, 8.911], [4.866, 2.257, 6.368], [0.067, 1.702, 11.171], [2.849, 6.98, 5.52], [6.491, 4.407, 10.543], [3.508, 9.333, 8.201], [3.264, 0.193, 7.307], [6.653, 6.576, 7.858], [2.259, 8.384, 7.738], [4.322, 9.159, 12.383], [1.399, 3.762, 12.015], [0.844, 2.312, 16.561], [4.3, 10.286, 11.195], [0.204, 7.961, 6.226], [2.242, 4.372, 9.542], [7.674, 2.102, 10.407], [5.841, 6.374, 12.082], [3.367, 0.922, 11.898], [8.388, 8.989, 16.401], [8.663, 4.085, 8.852], [7.013, 0.707, 9.93], [3.617, 9.742, 9.777], [9.18, 3.984, 11.338], [3.447, 6.182, 15.396], [1.88, 1.79, 9.268], [9.944, 2.793, 13.543], [9.102, 10.183, 6.431], [2.8, 1.732, 5.095], [9.939, 0.973, 8.66], [10.332, 8.039, 23.478], [0.452, 4.889, 18.001], [8.715, 5.141, 20.279], [6.832, 2.791, 23.48], [1.564, 5.325, 20.277], [1.585, 4.084, 23.852], [3.332, 1.316, 22.091], [8.605, 1.554, 16.082], [10.331, 9.29, 21.895], [3.332, 2.79, 23.478], [3.284, 9.069, 19.865], [10.243, 9.155, 19.708], [3.414, 10.317, 18.232], [5.072, 6.479, 18.502], [8.582, 1.645, 23.905], [3.332, 6.567, 22.093], [6.833, 6.566, 22.092], [8.581, 9.334, 23.852], [8.583, 5.454, 22.38], [8.453, 8.013, 19.382], [10.333, 6.568, 22.089], [1.581, 1.643, 23.903], [8.48, 1.134, 18.072], [7.091, 0.001, 14.495], [3.248, 5.153, 18.284], [10.359, 4.054, 19.767], [3.332, 8.04, 23.48], [5.082, 1.644, 23.904], [1.463, 7.967, 20.011], [5.04, 0.467, 16.343], [10.332, 1.317, 22.092], [3.364, 2.561, 17.918], [7.051, 6.116, 14.373], [5.083, 6.894, 23.905], [10.483, 1.534, 14.963], [6.831, 9.289, 21.896], [10.331, 4.041, 21.898], [5.11, 2.677, 19.835], [5.027, 1.259, 18.402], [6.407, 1.622, 15.525], [6.834, 8.039, 23.479], [9.269, 6.631, 15.679], [6.515, 2.428, 17.473], [5.078, 4.085, 23.853], [8.579, 4.086, 23.855], [5.072, 7.912, 20.039], [6.832, 1.317, 22.093], [5.049, 5.208, 20.156], [8.585, 6.893, 23.905], [5.082, 0.203, 22.38], [1.979, 6.454, 16.196], [1.56, 10.426, 20.222], [3.332, 4.04, 21.895], [3.398, 3.77, 19.782], [6.728, 9.151, 19.782], [1.581, 0.204, 22.377], [6.96, 5.655, 18.135], [5.082, 5.454, 22.38], [5.082, 9.334, 23.853], [8.581, 0.205, 22.38], [6.832, 4.039, 21.897], [10.498, 7.75, 17.89], [1.592, 6.545, 18.573], [1.58, 9.334, 23.851], [8.592, 10.418, 20.246], [3.815, 7.373, 14.344], [3.332, 9.288, 21.895], [10.332, 2.79, 23.48], [8.158, 7.243, 17.532], [1.581, 5.454, 22.38], [1.581, 6.894, 23.905], [6.802, 0.119, 18.409], [3.287, 7.757, 18.246], [1.809, 1.336, 14.061], [2.26, 9.394, 15.486], [5.014, 10.475, 20.217], [6.966, 3.999, 19.605], [1.52, 2.789, 19.769], [8.869, 2.74, 19.145], [0.474, 8.157, 15.753], [5.282, 2.475, 14.217], [1.637, 1.147, 18.359], [2.088, 4.022, 16.751], [1.318, 6.245, 11.333], [9.898, 10.082, 14.666], [4.651, 6.478, 16.453], [5.774, 7.7, 13.498], [3.795, 4.734, 11.551], [4.105, 8.973, 16.521], [3.414, 2.734, 13.302], [10.209, 0.038, 18.159], [2.39, 9.783, 13.387]]}, "structure_after_r2SCAN": {"cell_angstrom": [10.5, 10.5, 29.0], "elements": "O O Si O O O O O O O Si O O O Si Si O O Si Si O O Si Si O O Si O Si Si O Si Si Si Si Si O Si Si O Si O Si O O O O O Si O O O O O O Si O O O O O O O Si O O Si O O O O O Hf O O Hf O O O O O Hf Hf Hf O Hf O O O O Hf O O O Hf O O Hf Hf O O O O O O O Hf O O O Hf Hf Hf O O O O O O O O Hf O O O Hf Hf Hf O Hf O Hf O O Hf O O O O Hf Hf Hf O O O O O O Lu O O Y O Y Lu O O O Lu O Y Y O Lu", "tags": "01011101001011010000100101111100011100000000010100001111011111011111100021121221221111222221221111221121121221112112212122112112122221121122122111111111111111111111", "positions_angstrom": [[8.918, 8.432, 8.274], [0.929, 8.264, 12.941], [9.775, 1.052, 7.04], [8.158, 10.025, 10.061], [9.707, 7.817, 10.794], [5.851, 0.268, 10.888], [4.837, 8.443, 7.872], [8.291, 8.279, 13.69], [6.283, 1.078, 8.488], [0.777, 1.049, 6.453], [5.316, 5.448, 10.964], [5.702, 6.305, 5.443], [0.424, 9.856, 10.029], [4.79, 6.427, 9.782], [7.134, 6.383, 6.316], [0.184, 7.2, 11.979], [3.78, 4.45, 5.188], [2.109, 9.531, 5.328], [1.842, 8.138, 6.169], [5.511, 2.351, 7.842], [9.717, 6.268, 12.936], [2.535, 3.349, 7.142], [4.111, 5.93, 5.839], [7.97, 3.695, 10.284], [6.579, 3.515, 7.619], [6.426, 8.133, 17.603], [0.571, 0.993, 9.803], [3.295, 4.63, 14.752], [8.6, 6.655, 14.101], [9.448, 9.047, 9.752], [4.159, 5.885, 7.463], [8.142, 3.76, 7.341], [2.794, 3.078, 8.711], [8.47, 9.578, 14.702], [2.225, 4.92, 11.045], [10.394, 3.126, 11.981], [8.94, 2.442, 6.741], [2.239, 0.499, 6.026], [9.228, 8.556, 6.683], [8.087, 7.658, 5.914], [5.133, 6.892, 8.306], [8.111, 5.044, 6.316], [3.501, 2.99, 5.878], [4.367, 2.756, 8.911], [4.866, 2.257, 6.368], [0.086, 1.728, 11.158], [2.849, 6.98, 5.52], [6.498, 4.39, 10.526], [3.508, 9.333, 8.201], [3.264, 0.193, 7.307], [6.653, 6.576, 7.858], [2.259, 8.384, 7.738], [4.343, 9.2, 12.335], [1.433, 3.803, 11.967], [0.916, 2.362, 16.429], [4.331, 10.316, 11.153], [0.204, 7.961, 6.226], [2.275, 4.39, 9.517], [7.703, 2.102, 10.395], [5.959, 6.448, 11.964], [3.405, 0.975, 11.802], [8.584, 8.967, 16.199], [8.663, 4.085, 8.852], [7.043, 0.712, 9.917], [3.623, 9.748, 9.761], [9.206, 4.005, 11.303], [3.525, 6.211, 15.188], [1.882, 1.797, 9.248], [9.988, 2.874, 13.504], [9.102, 10.183, 6.431], [2.8, 1.732, 5.095], [9.939, 0.973, 8.66], [10.47, 8.102, 23.239], [0.573, 4.939, 17.784], [8.85, 5.202, 20.022], [6.97, 2.854, 23.241], [1.707, 5.369, 20.044], [1.723, 4.147, 23.613], [3.47, 1.379, 21.852], [8.704, 1.517, 15.922], [10.468, 9.353, 21.655], [3.47, 2.852, 23.239], [3.415, 9.108, 19.648], [10.388, 9.174, 19.485], [3.548, 10.354, 18.02], [5.191, 6.512, 18.264], [8.72, 1.708, 23.666], [3.47, 6.63, 21.854], [6.971, 6.629, 21.853], [8.718, 9.397, 23.613], [8.72, 5.516, 22.14], [8.574, 8.062, 19.187], [10.471, 6.631, 21.85], [1.719, 1.706, 23.664], [8.629, 1.123, 17.942], [7.177, -0.05, 14.338], [3.387, 5.192, 18.05], [10.484, 4.098, 19.543], [3.47, 8.103, 23.24], [5.22, 1.706, 23.665], [1.606, 8.008, 19.805], [5.141, 0.509, 16.136], [10.47, 1.38, 21.853], [3.498, 2.592, 17.704], [7.114, 6.159, 14.275], [5.221, 6.956, 23.665], [10.548, 1.576, 14.86], [6.969, 9.352, 21.657], [10.469, 4.104, 21.659], [5.229, 2.716, 19.641], [5.152, 1.306, 18.205], [6.542, 1.629, 15.362], [6.971, 8.102, 23.24], [9.371, 6.58, 15.539], [6.637, 2.473, 17.294], [5.216, 4.147, 23.614], [8.717, 4.149, 23.615], [5.204, 7.948, 19.806], [6.97, 1.38, 21.853], [5.176, 5.258, 19.914], [8.722, 6.956, 23.666], [5.22, 0.266, 22.14], [2.076, 6.481, 15.997], [1.693, 10.467, 19.992], [3.47, 4.103, 21.655], [3.531, 3.818, 19.566], [6.846, 9.179, 19.551], [1.719, 0.267, 22.138], [7.064, 5.668, 17.896], [5.22, 5.517, 22.141], [5.219, 9.397, 23.614], [8.719, 0.268, 22.14], [6.97, 4.102, 21.657], [10.62, 7.764, 17.716], [1.726, 6.585, 18.366], [1.718, 9.397, 23.611], [8.74, 10.493, 19.976], [3.836, 7.35, 14.08], [3.47, 9.351, 21.656], [10.47, 2.853, 23.241], [8.283, 7.24, 17.354], [1.719, 5.517, 22.141], [1.719, 6.956, 23.665], [6.922, 0.136, 18.165], [3.415, 7.791, 18.037], [1.886, 1.37, 13.968], [2.331, 9.41, 15.344], [5.151, 10.519, 19.985], [7.095, 4.027, 19.36], [1.657, 2.842, 19.538], [9.016, 2.778, 18.93], [0.541, 8.164, 15.573], [5.423, 2.492, 14.042], [1.769, 1.184, 18.156], [2.187, 4.052, 16.577], [1.384, 6.28, 11.247], [10.01, 10.136, 14.452], [4.757, 6.57, 16.198], [5.85, 7.742, 13.422], [3.842, 4.762, 11.53], [4.2, 9.023, 16.336], [3.512, 2.751, 13.24], [10.364, 0.036, 17.917], [2.39, 9.819, 13.271]]}, "run_times": ["melt and quench of 2 cells with the learned potential PET-MAD, 64 runs (164 atoms): 2,047 to 5,212 s each on 4 vCPUs (AMD EPYC, Intel Xeon).", "r²SCAN relaxation, 128 runs (164 atoms): 135 to 1,045 s each on 16 vCPUs (AMD EPYC, Intel Xeon).", "HSE06 single point, 4 runs (164 atoms): 810 to 1,024 s each on 16 vCPUs (Intel Xeon)."]}